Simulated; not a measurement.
{"film": "amorphous In–Ga–Zn oxide (In:Ga:Zn = 1:3:6)", "defect": "an oxygen vacancy", "method": "Plane-wave PAW DFT in VASP 6.6.1, with the potentials In_d, Ga_d_GW, Zn, O and H, at 450 eV, in a periodic amorphous cell of about 72 metal atoms, made self-consistent at the one k-point (¼, ¼, ¼). Each run begins with a rough one in PBEsol, which in a charged cell gives a BRMIX warning, as it starts from neutral atoms. Every run is a single point at a structure that r²SCAN relaxed in our DFT code, in a cell that a learned potential had quenched. A defect's structure is a minimum from a search about one site. It needn't be the lowest there, nor its charge the stable one. The cell has one defect for about 100 O, and a uniform background cancels any charge. Its O are matched to the perfect film's by the least movement, which also names any vacant site, and a distance from the defect is from the nearest of that site and its H. r²SCAN and LAK are meta-GGAs, and HSE06 is a screened hybrid. A hyperfine coupling, as ESR or ENDOR sees it, is between the cell's one unpaired electron and a nucleus, with the atoms at rest, scalar relativity and no spin–orbit coupling. It has an isotropic (Fermi contact) part and a dipolar one, and its principal values include both. The core's polarisation is included for O, and left out for the metals. The nuclear g-factors are 5.586 for ¹H, −0.758 for ¹⁷O, 1.231 for ¹¹⁵In, 1.344 for ⁶⁹Ga and 0.350 for ⁶⁷Zn, from PySCF's table. An atom's spin is that within its own sphere, so the atoms' spins add up to less than one, and H's small sphere holds only about 37% of a neutral H atom's. The spread is the share of the atoms over which the spin lies, by the participation ratio of their spins' sizes. The pattern's standard deviation is that in field of all the ESR lines together, resolved splittings included, from the couplings of all the cell's In, Ga and H, taken as those isotopes, over all directions, at a g of 2 and in a much greater field. It isn't one line's width, and where one nucleus gives most of it, ESR may see separate lines. In, Ga and Zn count as bonded to O within 2.65, 2.35 and 2.5 Å, and to H within 2.45, 2.2 and 2.25, and H to O within 1.3.", "film's_making": "The film is modelled by 8 cubic, periodic and stoichiometric cells of 154 atoms, with no surface and no hydrogen of their own. A learned potential cooled each from a melt, at 10 K/ps from 1,900 to 700 K, at no pressure. r²SCAN relaxed the cells to zero pressure, though a cube keeps a shear stress of about 1 GPa, and aged them: it put a vacancy (neutral, and +2) or a proton at each O, or a hydride beside each metal atom, relaxed, undid that and relaxed again, and kept any form that was over 0.04 eV lower with no O–O or metal–metal bond. A wider search can still find lower ones. A sputtered or ALD film isn't made so, and its structure may differ.", "known_errors": "Such a form is almost never the stable one, and many sites have none. Of about 2,100, 99% lay over the mean of the two neighbouring charges in HSE06, and a neutral H atom by 1.7 to 3.2 eV. In eight small radicals in r²SCAN, each element's largest principal values were on average within 3% of those of PySCF with all electrons. In another, whose spin lies in a p orbital of O, r²SCAN's isotropic part there was 50% too large, and HSE06's 4%. At a Zn with spin in its d shell, the core's term that is left out can exceed the isotropic coupling. In six defects' cells in r²SCAN, four k-points moved the largest isotropic coupling by at most 3%, though in three the gap closed, so a larger cell, which wasn't tried, might not hold the electron so. LAK's and HSE06's values are at r²SCAN's structure, and would differ at their own. No second code has repeated a film.", "lab_check": "Against the largest principal values at ten nuclei, of interstitial Zn in ZnSe, H in CaF₂, muonium in MgO and the radicals ZnH, GaO and InO, HSE06's median miss was 5%, with eight within 30%, which passes our bars of 15% and three quarters. r²SCAN's was 5%, and LAK's 6%. But the only Ga and In among them, in GaO and InO, were 46 and 68% too small in HSE06, 30 and 44% in r²SCAN, and 10 and 12% in LAK. We found no measured coupling of a vacancy, or in a film.", "series": "Hyperfine couplings: oxygen vacancies in amorphous In–Ga–Zn oxide (In:Ga:Zn = 1:3:6)", "cell": {"name": "cell 1, site 88", "atoms_with_no_defect": "In7 Ga21 Zn42 O84", "side_Å": 12.53, "film's_density_g/cm³": 5.44}, "charge": "+1", "metals_about_the_vacant_site_in_the_perfect_film": "Ga2Zn", "atoms_within_4_Å_of_the_defect_or_described_below,_by_their_numbers_in_this_cell,_xyz_in_Å": "the vacant site: 0.00 0.00 0.00; Ga 26: 0.22 -1.21 1.33; O 135: 0.43 1.50 -1.50; Zn 36: -0.17 2.21 0.18; Ga 8: -0.09 -0.06 -2.31; O 121: -1.37 -1.28 -1.84; O 92: 1.70 -0.31 2.11; O 91: -1.46 -0.94 2.17; O 93: -2.03 1.97 0.96; Zn 61: 2.57 1.19 1.27; Ga 12: -2.71 0.33 1.53; O 127: 1.55 -0.83 -2.60; O 126: 1.34 2.77 1.17; O 117: 3.23 1.04 -0.67; O 90: 0.89 -2.84 1.83; Ga 17: 2.22 2.00 -1.89; Zn 44: -0.78 -3.04 -1.95; O 97: -2.54 2.05 -1.85; Zn 31: 3.38 -0.62 -1.69; O 73: -3.79 -0.90 0.75; O 85: -1.09 0.59 -3.80; Zn 35: 2.59 -2.34 2.64; Zn 67: 1.57 0.15 4.05; In 5: 2.46 -4.73 4.92", "about_this_form": ["In r²SCAN this form's highest filled level lies over the conduction edge or within 0.6 eV of it, so in a larger cell the band may take its electrons."], "electrons": "one more than O²⁻, OH⁻, H⁻ and H₂ need", "spin's_spread": {"r²SCAN": 0.032, "LAK": 0.034, "HSE06": 0.026}, "atom_with_the_most_spin_in_its_sphere": {"r²SCAN": "Ga 26", "LAK": "Ga 26", "HSE06": "Ga 26"}, "nuclei,_which_are_any_H_and_the_atoms_with_the_most_spin_or_contact_density": [{"nucleus": "⁶⁹Ga of atom 26", "neighbours": "O at 1.83, 1.90 and 1.90 Å; nearest metal Zn at 2.93 Å", "from_the_defect_Å": 1.81, "in_the_perfect_film": "O at 1.82, 1.83, 1.89 and 1.89 Å; nearest metal Zn at 2.89 Å", "moved_from_there_Å": 0.16, "spin_in_s,_p_and_d": {"r²SCAN": "0.135 0.107 0.002", "LAK": "0.139 0.103 0.000", "HSE06": "0.144 0.110 0.005"}, "isotropic_coupling_MHz": {"r²SCAN": 2635, "LAK": 2766, "HSE06": 2781}, "principal_values_MHz": {"r²SCAN": [2567, 2568, 2769], "LAK": [2694, 2695, 2909], "HSE06": [2709, 2710, 2924]}}, {"nucleus": "¹⁷O of atom 91", "neighbours_(and_how_many_O_each_metal_has)": "Ga at 1.89 Å (4 O), Ga at 1.90 Å (3 O), Zn at 2.22 Å (4 O), Zn at 2.32 Å (5 O)", "from_the_defect_Å": 2.78, "in_the_perfect_film": "Ga at 1.89 Å (4 O), Ga at 1.91 Å (4 O), Zn at 2.21 Å (5 O), Zn at 2.24 Å (4 O)", "moved_from_there_Å": 0.09, "spin_in_s,_p_and_d": {"r²SCAN": "0.009 0.063 0.000", "LAK": "0.009 0.069 0.000", "HSE06": "0.010 0.063 0.000"}, "isotropic_coupling_MHz": {"r²SCAN": -82, "LAK": -84, "HSE06": -87}, "principal_values_MHz": {"r²SCAN": [-69, -70, -108], "LAK": [-72, -72, -109], "HSE06": [-73, -74, -113]}}, {"nucleus": "¹⁷O of atom 92", "neighbours_(and_how_many_O_each_metal_has)": "Ga at 1.90 Å (3 O), Zn at 1.93 Å (4 O), Zn at 1.99 Å (4 O), Zn at 2.28 Å (5 O)", "from_the_defect_Å": 2.73, "in_the_perfect_film": "Ga at 1.89 Å (4 O), Zn at 1.95 Å (4 O), Zn at 1.98 Å (4 O), Zn at 2.16 Å (5 O)", "moved_from_there_Å": 0.11, "spin_in_s,_p_and_d": {"r²SCAN": "0.008 0.054 0.000", "LAK": "0.008 0.060 0.000", "HSE06": "0.009 0.053 0.000"}, "isotropic_coupling_MHz": {"r²SCAN": -77, "LAK": -78, "HSE06": -81}, "principal_values_MHz": {"r²SCAN": [-66, -66, -99], "LAK": [-67, -67, -100], "HSE06": [-69, -70, -103]}}, {"nucleus": "⁶⁷Zn of atom 67", "neighbours": "O at 1.90, 1.93, 1.99 and 2.17 Å; nearest metal Zn at 3.04 Å", "from_the_defect_Å": 4.34, "in_the_perfect_film": "O at 1.90, 1.92, 1.98 and 2.17 Å; nearest metal Zn at 3.03 Å", "moved_from_there_Å": 0.09, "spin_in_s,_p_and_d": {"r²SCAN": "0.003 0.002 0.002", "LAK": "0.003 0.002 0.002", "HSE06": "0.003 0.002 0.001"}, "isotropic_coupling_MHz": {"r²SCAN": 15.6, "LAK": 14.1, "HSE06": 14.1}, "principal_values_MHz": {"r²SCAN": [14.7, 15.3, 16.7], "LAK": [13.3, 13.8, 15.4], "HSE06": [13.4, 13.8, 15.2]}}, {"nucleus": "⁶⁷Zn of atom 35", "neighbours": "O at 1.94, 2.00, 2.11, 2.28 and 2.41 Å; nearest metal Ga at 2.93 Å", "from_the_defect_Å": 4.37, "in_the_perfect_film": "O at 1.97, 2.02, 2.11, 2.16 and 2.47 Å; nearest metal Ga at 2.89 Å", "moved_from_there_Å": 0.09, "spin_in_s,_p_and_d": {"r²SCAN": "0.004 0.000 0.000", "LAK": "0.004 0.000 0.000", "HSE06": "0.004 0.000 0.000"}, "isotropic_coupling_MHz": {"r²SCAN": 18.3, "LAK": 16.1, "HSE06": 16.4}, "principal_values_MHz": {"r²SCAN": [18.0, 18.3, 18.5], "LAK": [15.8, 16.2, 16.4], "HSE06": [16.1, 16.4, 16.7]}}, {"nucleus": "¹¹⁵In of atom 5", "neighbours": "O at 2.17, 2.17, 2.19, 2.21, 2.21 and 2.25 Å; nearest metal Zn at 2.96 Å", "from_the_defect_Å": 7.25, "in_the_perfect_film": "O at 2.17, 2.17, 2.19, 2.21, 2.21 and 2.24 Å; nearest metal Zn at 2.97 Å", "moved_from_there_Å": 0.04, "spin_in_s,_p_and_d": {"r²SCAN": "0.001 0.000 0.000", "LAK": "0.001 0.000 0.000", "HSE06": "0.001 0.000 0.000"}, "isotropic_coupling_MHz": {"r²SCAN": 39.4, "LAK": 28.8, "HSE06": 24.9}, "principal_values_MHz": {"r²SCAN": [39.4, 39.5, 39.5], "LAK": [28.7, 28.9, 28.9], "HSE06": [24.8, 24.9, 25.0]}}], "ESR_pattern's_standard_deviation_mT": {"whole": {"r²SCAN": 105.6, "LAK": 110.7, "HSE06": 111.3}, "without_the_nucleus_that_adds_most": {"r²SCAN": 7.6, "LAK": 5.5, "HSE06": 4.8}}, "run_times": ["r²SCAN single point with spin, and hyperfine couplings, in VASP (153 atoms): 1,416 s on 16 vCPUs (Intel Xeon).", "LAK single point with spin, and hyperfine couplings, in VASP (153 atoms): 1,599 s on 16 vCPUs (Intel Xeon).", "HSE06 single point with spin, and hyperfine couplings, in VASP (153 atoms): 3,219 s on 32 vCPUs (Intel Xeon)."]}